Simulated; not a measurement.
{"formula": "LiAg3Br4", "space_group": "I-42m", "property": "effective masses", "method": {"name": "r²SCAN+rVV10 without spin–orbit coupling or phonons, as the bare bands' conductivity masses, averaged over each edge's carriers at 300 K", "program": "The DFT code and BoltzTraP2 26.3.1", "known_error": "In our tests against HSE06 with spin–orbit coupling, r²SCAN's mean masses were 8% off for the electrons of 12 semiconductors and 13% off for the holes of nine, which were mostly too light."}, "notes": ["A carrier's mass is the harmonic mean over directions.", "The distance to the next band is the least at one k-point, among the states within 0.1 eV of the edge.", "The remaining notes are on the crystal's structure and ground state.", "r²SCAN+rVV10 puts Cu's and Ag's filled d levels too high, so such a compound's gap is typically 1 to 2 eV too narrow, and can close."], "values": {"electron_mass_mₑ": 0.31, "electron_density_of_states_mass_mₑ": 0.3, "effective_density_of_conduction_states_at_300_K_per_cm3": 4.2e+18, "conduction_bottom_at": "Γ", "distance_to_the_next_conduction_band_eV": 2.57, "hole_mass_mₑ": 1.6, "hole_masses_by_direction_mₑ": {"in the ab plane": 1.6, "along c": 1.6}, "hole_density_of_states_mass_mₑ": 3.5, "effective_density_of_valence_states_at_300_K_per_cm3": 1.7e+20, "valence_top_at": "Γ", "distance_to_the_next_valence_band_eV": 0.0}, "structure": {"cell": {"a": 6.112, "c": 12.062}, "sites": [["Li", "2a", 0, 0, 0], ["Ag", "2b", 0, 0, 0.5], ["Ag", "4d", 0, 0.5, 0.25], ["Br", "8i", 0.2367, 0.2367, 0.1187]], "relaxed_in": "r²SCAN+rVV10", "starting_structure": "a calculated one from the Alexandria database"}, "ground_state": {"method": "r²SCAN+rVV10", "program": "dft", "energy_above_hull_meV_per_atom": 62, "magnetic_order": "none"}, "run_times": {"this_property": ["r²SCAN+rVV10 single point with band energies, 2 runs (8 atoms, 75 k-points): 11 s (bands at 30 k-points) and 18 s (bands at 42 k-points) on 4 vCPUs (Intel Xeon).", "r²SCAN+rVV10 single point with band energies, 4 runs (8 atoms, 75 k-points): from 8 s (bands at 250 k-points) to 16 s (bands at 320 k-points) on 16 vCPUs (AMD EPYC), summing to 48 s.", "BoltzTraP2, band interpolation and Boltzmann transport (8 atoms, 4 bands, 451 irreducible k-points): 11 s on 4 vCPUs (Intel Xeon).", "Together these used 15 vCPU-minutes."]}}